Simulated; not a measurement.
{"formula": "Ca2Nb2O7", "space_group": "Fd-3m", "property": "orbital make-up of the electronic states", "method": {"name": "r²SCAN, with Löwdin's projections of the states", "program": "our DFT code", "known_error": "In our tests on 61 crystals, our DFT code and VASP agreed within 0.05 eV on a centre and 1 point on a share nine times in ten, but another choice of orbitals often changes a share by 10 to 60% of itself, and typically moves a centre by 0.1 eV, or by 0.3 for an early metal's d and 0.7 for a metal's p."}, "notes": ["Our DFT code projects the states on free atoms' orbitals, made orthogonal by Löwdin's method, and our own script averages over energy, so counts and shares are approximate.", "A shell's centre is the mean energy of the middle 80% of its filled states, over all its element's atoms, and its marks are the means around their 10% and 90% points. Its count includes its share of the bonds, so a formally empty shell has one too.", "What a shell has below the lowest energy that is counted, as in the 2s bands of N, O and F, is left out, so its count can be short.", "Energies are from the valence-band top, and states are counted down to −12 eV. A shell may have gaps between its marks, so its centre is a mean and needn't be a level. Weight in a distant band can pull a mark far out, and the centre too.", "The shares of the highest filled and the lowest empty state are means over any states that are degenerate with them. Those within 0.3 eV can differ, since a flatter band nearby can outweigh that state.", "The rest of the states lies in shells that aren't named, such as most elements' outer s, or in no orbital, as between the atoms. Most metals' empty p shells aren't projected on, so their neighbours' counts and shares take in part of that weight.", "The empty d shell of Ca is projected on for the shares, and not for the counts.", "The d shell of Ca is wide enough to take in part of the neighbours' states, so its weight in the filled states can be too high.", "The remaining notes are on the crystal's structure and ground state.", "A real form can lie above another if it is made at high pressure or temperature. DFT can also misrank two forms, as r²SCAN puts rutile above anatase, and hcp Co above bcc.", "The gap in r²SCAN is typically 20 to 30% too narrow, by our tests."], "structure": {"origin_choice": 2, "cell": {"a": 10.435}, "sites": [["Ca", "16c", 0, 0, 0], ["Nb", "16d", 0.5, 0.5, 0.5], ["O", "8a", 0.125, 0.125, 0.125], ["O", "48f", 0.4325, 0.125, 0.125]], "relaxed_in": "r²SCAN", "starting_structure": "a calculated one from the Materials Project"}, "values": {"filled_shells": {"Nb 4d": {"electrons_per_atom": 2.5, "centre_eV": -5.1, "lower_mark_eV": -6.4, "upper_mark_eV": -3.2}, "O 2p": {"electrons_per_atom": 5.0, "centre_eV": -3.21, "lower_mark_eV": -5.8, "upper_mark_eV": -0.8}}, "shares_within_0.3_eV_of_the_valence_band_top_percent": {"O 2p": 90, "Ca 3d": 7, "the rest": 3}, "shares_within_0.3_eV_of_the_conduction_band_bottom_percent": {"Nb 4d": 82, "O 2p": 14, "Ca 3d": 1, "the rest": 3}, "shares_of_the_highest_filled_state_percent": {"O 2p": 96, "the rest": 4}, "shares_of_the_lowest_empty_state_percent": {"Nb 4d": 87, "O 2p": 9, "Ca 3d": 1, "the rest": 4}}, "ground_state": {"method": "r²SCAN", "program": "our DFT code", "energy_above_hull_meV_per_atom": 39, "magnetic_order": "none"}, "notes_on_the_results": {"notes": ["The remaining notes are on the crystal's structure and ground state.", "The crystal lies 39 meV per atom above another structure of this formula, in space group Pna2_1."]}, "run_times": {"this_property": ["Our DFT code, r²SCAN single point with density of states, 2 runs (22 atoms, 4×4×4 k-mesh, 9×9×9 k-mesh for the density of states): 11 to 17 s each on 16 vCPUs.", "Of these, the runs added for the analysis of the shells used 2.9 vCPU-minutes.", "Of these, the runs added for the analysis of the band edges used 4.5 vCPU-minutes."]}}